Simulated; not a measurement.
{"formula": "Cs2ReBr5F", "space_group": "I4mm", "property": "effective masses", "method": {"name": "r²SCAN+rVV10 without spin–orbit coupling or phonons, as the bare bands' conductivity masses, averaged over each edge's carriers at 300 K", "program": "The DFT code and BoltzTraP2 26.3.1"}, "notes": ["A carrier's mass is the harmonic mean over directions.", "The distance to the next band is the least at one k-point, among the states within 0.1 eV of the edge.", "The masses are averaged over magnetic domains.", "Spin–orbit coupling on its heavy atoms can change the masses markedly.", "The moments are held in their order, which a real crystal may have lost at 300 K. Another order, even of nearly the same energy, can halve or double a heavy mass.", "Values are capped at 50 mₑ. A heavier mass is only rough, and the interpolation's noise can make it far too light.", "The remaining notes are on the crystal's structure and ground state.", "Without a U, the gap in r²SCAN+rVV10 of a compound with moments on an open d shell can be several times too narrow.", "The magnetic orders were compared without spin–orbit coupling, which is strong on Re, and can change which is lowest.", "r²SCAN+rVV10 can choose the wrong magnetic order, or give one to a crystal that really has none."], "caution": "Some of these results are doubtful; see the notes after them.", "values": {"electron_mass_mₑ": 14, "electron_masses_by_direction_mₑ": {"in the ab plane": 10, "along c": "over 50"}, "electron_density_of_states_mass_mₑ": 10, "effective_density_of_conduction_states_at_300_K_per_cm3": 8.4e+20, "distance_to_the_next_conduction_band_of_its_spin_eV": 0.15, "hole_mass_mₑ": 3.3, "hole_masses_by_direction_mₑ": {"in the ab plane": 4.1, "along c": 2.4}, "hole_density_of_states_mass_mₑ": 4.0, "effective_density_of_valence_states_at_300_K_per_cm3": 2e+20, "distance_to_the_next_valence_band_of_its_spin_eV": 0.07}, "structure": {"cell": {"a": 7.436, "c": 10.583}, "sites": [["Cs", "4b", 0, 0.5, 0], ["Re", "2a", 0, 0, 0.2474], ["Br", "2a", 0, 0, 0.0095], ["Br", "8c", 0.2399, 0.2399, 0.2512], ["F", "2a", 0, 0, 0.4314]], "relaxed_in": "r²SCAN+rVV10", "starting_structure": "a calculated one from the Alexandria database"}, "ground_state": {"method": "r²SCAN+rVV10", "program": "dft", "energy_above_hull_meV_per_atom": 32, "magnetic_order": "antiferromagnetic"}, "notes_on_the_results": {"notes": ["Electrons: 10.3 mₑ in the ab plane and 66 along c, with a harmonic mean of 14.3. Their density-of-states mass, with all bands and valleys, is 10.4 mₑ. At the edge's own wavevector, the next band of its spin lies 0.38 eV higher. Among the states within 0.1 eV of the edge, that vertical distance falls to about 0.15 eV.", "The magnetic cell is twice as large as the crystal's primitive cell. That folds the bands, so the next band can be the same one, brought from another wavevector."], "on_the_method": {"known_error": "We have no test on magnets or on bands as narrow as its electrons' and holes', whose masses depend strongly on the functional, and whose real carriers often hop as small polarons."}}, "run_times": {"this_property": ["r²SCAN+rVV10 single point with band energies, 6 runs (18 atoms, 64 k-points, spin-polarised): from 16 s (bands at 26 k-points) to 3.0 min (bands at 320 k-points) on 16 vCPUs, summing to 9.3 min.", "BoltzTraP2, band interpolation and Boltzmann transport (18 atoms, 12 bands, 197 irreducible k-points): 5 s on 4 vCPUs (AMD EPYC).", "Together these used 2.5 vCPU-hours."]}}